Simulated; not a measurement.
{"formula": "Yb2Ti2O7", "space_group": "Fd-3m", "property": "relaxed structure and ground state", "method": {"name": "vdW-DF3-opt2", "program": "VASP 6.6.1", "in_general": "The crystal is relaxed with density functional theory in VASP, a plane-wave PAW code, using vdW-DF3-opt2, a nonlocal van der Waals functional, with spin. DFT starts from a learned potential's guess (PET-MAD or PET-OMat) where that lies near the starting structure, and from the starting structure too where the guess goes far. A few collinear magnetic orders are tried wherever a moment survives, and the relaxation keeps the starting symmetry unless such an order lowers it. All this is at 0 K, for perfectly ordered crystals, without zero-point energy, spin–orbit coupling or a Hubbard U. VASP gives the energies, forces and stresses, and our own optimiser moves the atoms and the cell, with the stress corrected for the finite cutoff.", "caveats": ["The ground state's runs didn't search the filling of the open d or f shell, so a state of lower energy, perhaps with a gap, may have been missed."]}, "notes": ["Yb's 4f electrons are in the valence. Functionals often place such levels poorly, and we haven't tested vdW-DF3-opt2 on them."], "values": {"volume_Å3_per_atom": 11.53, "density_g_per_cm3": 7.25, "formation_energy_eV_per_atom": -3.277, "band_gap_eV": 0.0, "magnetic_order": "ferromagnetic", "net_spin_moment_μB_per_formula_unit": 2.0, "largest_atomic_spin_moment_μB": 0.77}, "structure": {"origin_choice": 2, "cell": {"a": 10.047}, "sites": [["Yb", "16c", 0, 0, 0], ["Ti", "16d", 0.5, 0.5, 0.5], ["O", "8a", 0.125, 0.125, 0.125], ["O", "48f", 0.4195, 0.125, 0.125]], "relaxed_in": "vdW-DF3-opt2", "starting_structure": "a measured one from the Crystallography Open Database", "before_relaxation": {"space_group": "Fd-3m", "origin_choice": 2, "cell": {"a": 10.034}, "sites": [["Yb", "16c", 0, 0, 0], ["Ti", "16d", 0.5, 0.5, 0.5], ["O", "8a", 0.125, 0.125, 0.125], ["O", "48f", 0.419, 0.125, 0.125]]}}, "measured": ["Measured at 293 K: a = 10.034 Å (Uno et al., Journal of the Ceramic Society of Japan 126, 341, 2018; COD 1549366). The relaxed volume is 0.4% larger. In the measured cell, the relaxed fractional coordinates put every atom within 0.01 Å of its measured place."], "notes_on_the_results": {"notes": ["Relaxed Yb₂Ti₂O₇: space group Fd-3m, 22 atoms in the primitive cell, 11.53 Å³ per atom, 7.25 g/cm³", "Neighbours: Yb has 8 O (2 at 2.18 and 6 at 2.46 Å, the nearest two 180° apart). Ti has 6 O at 1.95 Å [TiO₆ octahedron, angles 83 to 97°]. O1 has 4 Yb at 2.18 Å. O2 has 2 Ti at 1.95 Å (131° apart) and 2 Yb at 2.46 Å. The shortest Yb–Yb distance is 3.55 Å, Yb–Ti 3.55 Å and Ti–Ti 3.55 Å.", "Formation energy: −3.277 eV per atom, from fcc Yb (space group Fm-3m), ω-Ti (space group P6/mmm; vdW-DF3-opt2 puts this form 12 meV per atom lower than hcp Ti) and O₂ molecules.", "Magnetism: ferromagnetic, with a net moment of 2.00 μB per formula unit (μ₀M = 0.184 T). The moments within atomic spheres, whose radii are about 0.4 of each atom's shortest bond and so grow with it, are Yb 0.77, O1 0.12, O2 0.06 μB.", "This is the lowest state found from 15 collinear starts. On the structure relaxed from parallel spins, rougher runs with fewer k-points give the states these energies in meV per Yb, by the share of Yb–Yb pairs that are opposed: parallel, 0; 1/3 at 3.55 Å and 2/3 at 6.15 Å, +7.9; half at 3.55 Å and half at 6.15 Å, +10.5; 2/3 at 3.55 Å and 2/3 at 6.15 Å, +12.7. With the full k-points, and relaxed only where that promised a gain, the best other state lies 7.9 meV per Yb higher. The list leaves out further states, from +12.7 up.", "Band gap (vdW-DF3-opt2): none, so it is a metal. The density of states at the Fermi level, averaged over about 0.1 eV, is 0.89 per eV per atom. Its spin polarisation is 100%, in favour of the minority spin. It is a half-metal: the majority spin has a gap of 2.73 eV, with the Fermi level 0.24 eV above the gap's lower edge."]}, "run_times": {"this_calculation": ["VASP, vdW-DF3-opt2 single point, 18 runs: from 3.3 min (22 atoms, 4×4×4 k-mesh, spin-polarised, light settings) to 3.3 h (44 atoms, 32 k-points, spin-polarised, light settings) on 32 vCPUs, summing to 11 h.", "The learned potential PET-OMat, finite-difference Hessian to precondition DFT's relaxation (22 atoms): 8 s on 4 vCPUs (Intel Xeon).", "VASP, vdW-DF3-opt2 relaxation (22 atoms, 4×4×4 k-mesh, spin-polarised, 4 steps): 16 min on 32 vCPUs (Intel Xeon).", "VASP, vdW-DF3-opt2 single point with band energies (22 atoms, 6×6×6 k-mesh, bands at 38 k-points, spin-polarised): 16 min on 32 vCPUs (Intel Xeon).", "Together these used 376 vCPU-hours."]}}